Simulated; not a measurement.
{"formula": "Li4Fe3Cr3Sn2O16", "space_group": "P1", "property": "Mössbauer parameters", "of": {"nucleus": "119Sn"}, "method": {"name": "r²SCAN", "program": "dft", "known_error": "In our tests its isomer shifts missed 27 measured ones by 0.12 mm/s on average, and its splittings were typically a quarter off, and too large for tin(II)."}, "notes": ["The parameters are for atoms at rest. Velocities are for the γ ray of 23.87 keV. They are calculated without the U, on the structure and in the magnetic order that r²SCAN+U gave. The splitting has the sign of eQVzz, for the excited level's tabulated quadrupole moment Q of −132 mb (Stone, IAEA, INDC(NDS)-0833, 2021). A site's number counts its element's sites in the structure's order.", "The hyperfine field rests on the calculated magnetic order, leaves out its orbital and dipolar parts, and isn't given as a value. At Sb in Pd₂MnSb it was 15% too large (Phys. Rev. C 13, OSTI 7362589).", "The isomer shift is against CaSnO₃ or SnO₂, from the density at the nucleus by a straight line that is fitted to the measured shifts of 27 sites. How well it ranks similar crystals hasn't been tested.", "Spin–orbit coupling is left out, which can move the gradients at and beside Sn. In our tests it moved some heavy elements' by next to nothing, and Bi's in Bi₂Se₃ by over half.", "The gradients are those of the magnetic state, whose order, uneven filling of the orbitals or slight distortion can give a site a gradient or an asymmetry that the structure's symmetry forbids.", "Where the asymmetry is near 1, the signs and Vzz's axis say little.", "The remaining notes are on the crystal's structure and ground state.", "In our tests on oxides, the gap in r²SCAN with a U missed measured ones by 0.5 eV on average, and was about as often too wide as too narrow.", "r²SCAN+U can choose the wrong magnetic order, or give one to a crystal that really has none."], "caution": "The crystal's structure or ground state is in some doubt; see the notes after the results.", "structure": {"cell": {"a": 5.891, "b": 5.886, "c": 9.619, "alpha": 89.93, "beta": 90.47, "gamma": 119.98}, "sites": [["Li", "1a", 0, 0, 0], ["Li", "1a", 0.0039, 1.0091, 0.5011], ["Li", "1a", 0.3439, 0.6668, 0.5993], ["Li", "1a", 0.6856, 0.3488, 0.0972], ["Fe", "1a", 0.183, 0.3465, 0.2787], ["Fe", "1a", 0.1703, 0.8327, 0.2833], ["Fe", "1a", 0.3469, 0.1805, 0.7844], ["Cr", "1a", 0.6656, 0.8435, 0.2758], ["Cr", "1a", 0.8297, 0.167, 0.7747], ["Cr", "1a", 0.8406, 0.6632, 0.7797], ["Sn", "1a", 0.3426, 0.6729, 0.0012], ["Sn", "1a", 0.6759, 0.3403, 0.5025], ["O", "1a", 0.0496, 0.5339, 0.155], ["O", "1a", 0.1606, 0.3247, 0.8957], ["O", "1a", 0.1716, 0.8488, 0.8952], ["O", "1a", 0.3288, 0.1609, 0.3971], ["O", "1a", 0.3658, 0.6831, 0.3875], ["O", "1a", 0.5098, 0.977, 0.1578], ["O", "1a", 0.4999, 0.5308, 0.153], ["O", "1a", 0.526, 0.4834, 0.6569], ["O", "1a", 0.5381, 0.0368, 0.6585], ["O", "1a", 0.6848, 0.8419, 0.8912], ["O", "1a", 0.6909, 0.3327, 0.8866], ["O", "1a", 0.8459, 0.1689, 0.3928], ["O", "1a", 0.8405, 0.6862, 0.3954], ["O", "1a", 0.9752, 0.4842, 0.6557], ["O", "1a", 0.9932, 0.9968, 0.1864], ["O", "1a", 0.9979, 0.0062, 0.6882]], "relaxed_in": "r²SCAN+U (U = 2.5 eV on Fe and 1 eV on Cr)", "starting_structure": "a calculated one from the Materials Project"}, "values": {"sites": {"Sn1": {"isomer_shift_mm_per_s": 0.22, "quadrupole_splitting_mm_per_s": 0.28, "Vzz_1e21_V_per_m2": -2.99, "asymmetry": 0.94, "Vzz_axis": "at 44° to its shortest bond (to O)", "contact_hyperfine_field_T": null}, "Sn2": {"isomer_shift_mm_per_s": 0.24, "quadrupole_splitting_mm_per_s": 0.32, "Vzz_1e21_V_per_m2": -3.44, "asymmetry": 0.9, "Vzz_axis": "at 40° to its shortest bond (to O)", "contact_hyperfine_field_T": null}}, "mean_isomer_shift_mm_per_s": 0.23}, "ground_state": {"method": "r²SCAN+U", "program": "dft", "energy_above_hull_meV_per_atom": 44, "magnetic_order": "antiferromagnetic"}, "notes_on_the_results": {"notes": ["At Sn1 the calculation gives a contact hyperfine field of size 24.9 T.", "At Sn2 the calculation gives a contact hyperfine field of size 0.1 T.", "By Löwdin's projections, Sn1's valence shell holds 0.85 s and 1.47 p electrons, of which the p orbital along the axis of Vzz holds 0.50 electrons, and the two across it 0.48 each on average; Sn2's valence shell holds 0.85 s and 1.47 p electrons, of which the p orbital along the axis of Vzz holds 0.50 electrons, and the two across it 0.49 each on average. These counts move charge from anions to cations, so they compare only between sites with like neighbours, and to about 0.03 electron. In our tests an imbalance of under 0.2 electron followed the gradient poorly. In a few test crystals an s electron was worth about +3.6 mm/s of shift, and a p electron −0.4.", "By the DFT code in r²SCAN the crystal has a gap, with moments of up to 3.88 μB, so these values are of another state than the DFT code's in r²SCAN+U.", "The remaining notes are on the crystal's structure and ground state.", "The electrons with a U may settle in several states, and this is the lowest that a search found in this cell."]}, "run_times": {"this_property": ["r²SCAN single point, 3 runs (56 atoms, spin-polarised): from 3.6 min (16 k-points) to 22 min (96 k-points) on 16 vCPUs (Intel Xeon), summing to 47 min.", "r²SCAN single point with electric field gradients (56 atoms, 96 k-points, spin-polarised): 28 min on 16 vCPUs (Intel Xeon).", "Together these used 20 vCPU-hours."]}}